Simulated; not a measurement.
{"formula": "Dy2Be2GeO7", "space_group": "P-42_1m", "property": "surface energy and band edges", "of": {"face": "(1 0 0)", "termination": "O, with Dy at 0.10 Å beneath it as cut"}, "method": {"name": "r²SCAN on a slab, with HSE06 for the band edges that are marked so", "program": "our DFT code", "known_error": "In our tests on ten faces, ionisation energies were on average 0.4 eV off in HSE06 and 0.8 in r²SCAN, and up to 1.1 and 1.7 too low (MgO), and seven faces' affinities 0.3 and 0.4 eV off on average, and up to 0.9 and 1.2; the surface energy is untested."}, "notes": ["The band edges are the crystal's own, and leave out the face's states in the gap.", "The cut breaks 17.0 Dy–O (2.34 to 2.57 Å) and 5.7 Be–O (1.69 Å) bonds per nm², for the two new faces together.", "The band edges leave out the 4f levels of Dy, which may really lie in the gap and set the ionisation energy or the affinity.", "The slab is bare and stoichiometric. A learned potential (PET-OMat) chose its cut and starting positions, from which r²SCAN relaxed it, with its middle held. A reconstruction may have been missed.", "The remaining notes are on the crystal's structure and ground state.", "Dy is calculated as trivalent, with its 4f electrons held in the core, so their moment and levels are left out. Its PAW file is pslibrary's, regenerated with an added f projector that was set by agreement with VASP.", "The gap in r²SCAN is usually too narrow, but the 4f levels that are left out, above all Pr's and Tb's, can really lie inside a wide gap, and make the real one narrower still."], "values": {"surface_energy_J_per_m2": 1.32, "ionisation_energy_eV": 6.55, "electron_affinity_eV": 1.26, "ionisation_energy_hse06_eV": 7.27, "electron_affinity_hse06_eV": 0.93, "gap_at_face_eV": 4.73, "filled_surface_states_above_valence_top_eV": 0.3, "empty_surface_states_below_conduction_bottom_eV": 0.26, "tensile_surface_stress_averaged_over_directions_N_per_m": -1.8, "outer_atoms_move_out_from_slab_middle_A": {"O": 0.12}}, "structure": {"cell": {"a": 7.382, "c": 4.777}, "sites": [["Dy", "4e", 0.1582, 0.6582, 0.4945], ["Be", "4e", 0.3648, 0.8648, 0.0479], ["Ge", "2a", 0, 0, 0], ["O", "2c", 0, 0.5, 0.8145], ["O", "4e", 0.3578, 0.8578, 0.7177], ["O", "8f", 0.0811, 0.1712, 0.7832]], "relaxed_in": "r²SCAN", "starting_structure": "a measured one from the Crystallography Open Database", "slab": {"atoms": 72, "thickness_A": 22.1, "surface_cell": {"a": 4.78, "b": 7.38, "gamma": 90.0}}}, "ground_state": {"method": "r²SCAN", "program": "our DFT code", "energy_above_hull_meV_per_atom": 0, "magnetic_order_without_4f_moments": "none"}, "run_times": {"this_property": ["The learned potential PET-OMat, first guess at the structure, which DFT may not use (24 atoms): 10 s on 4 vCPUs (AMD EPYC).", "The learned potential PET-OMat, screening and relaxations of candidate slabs, 4 runs (at most 128 atoms): from 2.2 min (1 face) to 10 min (12 faces) on 16 vCPUs (AMD EPYC), summing to 20 min.", "Our DFT code, r²SCAN relaxation in a fixed cell, 8 runs (cell with vacuum): from 25 s (48 atoms, 12 k-points, 5 steps) to 2.1 min (96 atoms, 6 k-points, 8 steps) on 16 vCPUs (AMD EPYC), summing to 8.1 min.", "Our DFT code, r²SCAN single point, 14 runs: from 11 s (72 atoms, 4 k-points, cell with vacuum) to 3.6 min (72 atoms, 72 k-points, cell with vacuum) on 16 vCPUs (AMD EPYC), summing to 11 min.", "Our DFT code, r²SCAN single point, 5 runs: from 21 s (24 atoms, 50 k-points) to 33 s (48 atoms, 6 k-points, cell with vacuum) on 4 vCPUs (AMD EPYC), summing to 2.0 min.", "Our DFT code, r²SCAN single point with band energies, 4 runs (cell with vacuum): from 60 s (72 atoms, 15 k-points, bands at 22 k-points) to 2.6 min (144 atoms, 6 k-points, bands at 14 k-points) on 16 vCPUs (AMD EPYC), summing to 7.6 min.", "Our DFT code, r²SCAN single point with band energies, 2 runs (24 atoms, bands at 1 k-point): 14 s (36 k-points) and 14 s (45 k-points) on 4 vCPUs (AMD EPYC).", "Our DFT code, HSE06 single point with band energies (24 atoms, 36 k-points, bands at 2 k-points): 82 s on 16 vCPUs (AMD EPYC).", "Our DFT code, HSE06 single point, 3 runs (cell with vacuum): from 5.2 min (48 atoms, 6 k-points) to 88 min (72 atoms, 4 k-points) on 16 vCPUs (AMD EPYC), summing to 3.0 h.", "Our DFT code, HSE06 single point (96 atoms, 2 k-points, cell with vacuum): 11 min on 32 vCPUs (AMD EPYC).", "Together these used 67 vCPU-hours.", "These runs were for 5 cuts of its faces together."]}}